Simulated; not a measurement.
{"formula": "Rb4Ce3US8", "space_group": "R-3m", "property": "band gap", "method": {"name": "HSE06, without phonons or spin–orbit coupling", "program": "dft", "known_error": "We have no test on such magnets, and in our tests on four magnetic dioxides of actinides HSE06 missed the measured gap by 0.3 eV on average."}, "notes": ["Whether the gap is direct is left open, since the calculated cell is nearly 4 copies of a smaller one, whose bands it folds together.", "Spin–orbit coupling, which is left out, splits a partly filled f shell, and may change this gap markedly.", "The remaining notes are on the crystal's structure and ground state.", "r²SCAN leaves the 4f electron of trivalent Ce at the Fermi level, which can make an insulator a metal. A partly filled 4f shell has several states in r²SCAN, and a calculation can end in one that is up to 0.1 eV per atom above the lowest.", "A partly filled 5f shell has several states in r²SCAN, and a calculation can end in one that is up to 0.1 eV per atom above the lowest, with another gap and another ranking of the magnetic orders.", "The ground state's moments on uranium are the spins alone, without the orbital moments that spin–orbit coupling brings. The real moments on uranium, and their order, may be quite different, or they may vanish.", "r²SCAN puts the filled 5f levels of uranium too high and the empty ones too low, so the real gap may be much wider than r²SCAN's.", "r²SCAN+rVV10 can choose the wrong magnetic order, or give one to a crystal that really has none."], "caution": "The crystal's structure or ground state is in some doubt; see the notes after the results.", "values": {"band_gap_eV": 1.01, "gap_type": null, "least_direct_gap_eV": null, "band_gap_with_spin_orbit_eV": null}, "structure": {"cell": {"a": 8.461, "c": 22.793}, "sites": [["Rb", "3a", 0, 0, 0], ["Rb", "9e", 0.5, 0, 0], ["Ce", "9d", 0.5, 0, 0.5], ["U", "3b", 0, 0, 0.5], ["S", "6c", 0, 0, 0.2332], ["S", "18h", 0.1651, 0.8349, 0.5662]], "relaxed_in": "r²SCAN+rVV10", "starting_structure": "a calculated one from the Alexandria database"}, "ground_state": {"method": "r²SCAN+rVV10", "program": "dft", "energy_above_hull_meV_per_atom": 0, "band_gap_eV": 0.28, "band_gap_with_spin_orbit_eV": 0.19, "magnetic_order": "ferromagnetic", "kind_of_order_is_decided_in_this_method": false}, "notes_on_the_results": {"notes": ["HSE06 with spin–orbit coupling isn't set up here for magnets. The change that the coupling makes in r²SCAN+rVV10 would leave a gap of 0.92 eV, but what it does to this partly filled shell there needn't hold in HSE06.", "The remaining notes are on the crystal's structure and ground state.", "The magnetic order is undecided, since the lowest states are too close to rank with confidence.", "The gap depends on the order: in r²SCAN+rVV10 and on the same k-points, another state, with opposed spins and no net moment, has a gap that is 0.07 eV wider."]}, "run_times": {"this_property": ["HSE06 single point with band energies, 2 runs (16 atoms, 16 k-points, bands at 2 k-points, spin-polarised): 2.0 to 6.5 min each on 16 vCPUs.", "PBEsol+U single point, 2 runs (16 atoms, 9 k-points, spin-polarised): 24 s to 2.1 min each on 4 vCPUs (Intel Xeon).", "PBEsol+U search for the lowest filling of the orbitals (16 atoms, 9 k-points, spin-polarised, light settings): 4.0 min on 4 vCPUs (Intel Xeon).", "Together these used 2.7 vCPU-hours."]}}